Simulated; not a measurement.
{"formula": "CsK2CoO2", "space_group": "I4/mmm", "property": "band gap", "method": {"name": "HSE06, without phonons or spin–orbit coupling", "program": "dft", "known_error": "In our tests on 44 magnetic insulators of 3d metals, HSE06 missed the measured gap, mostly an edge of absorption, by 0.7 eV on average, and was usually too wide."}, "notes": ["Whether the gap is direct is judged in the zone of the magnetic cell, which is twice as large as the crystal's primitive cell and folds its bands.", "Excitations within a partly filled d shell can absorb light far below this gap.", "The remaining notes are on the crystal's structure and ground state.", "r²SCAN can choose the wrong magnetic order, or give one to a crystal that really has none."], "caution": "The crystal's structure or ground state is in some doubt; see the notes after the results.", "structure": {"cell": {"a": 5.261, "c": 9.741}, "sites": [["Cs", "2a", 0, 0, 0], ["K", "4d", 0, 0.5, 0.25], ["Co", "2b", 0, 0, 0.5], ["O", "4e", 0, 0, 0.3212]], "relaxed_in": "r²SCAN", "starting_structure": "a calculated one from the Materials Project"}, "values": {"band_gap_eV": 2.66, "gap_type": "direct", "least_direct_gap_eV": 2.66}, "ground_state": {"method": "r²SCAN", "program": "dft", "energy_above_hull_meV_per_atom": 0, "band_gap_eV": 1.29, "magnetic_order": "antiferromagnetic"}, "notes_on_the_results": {"notes": ["The remaining notes are on the crystal's structure and ground state.", "In rougher runs, whose k-points may differ, another magnetic order has nearly the lowest one's energy, and a gap in r²SCAN that is about 0.3 eV narrower."]}, "run_times": {"this_property": ["HSE06 single point (12 atoms, 32 k-points, spin-polarised): 23 s on 16 vCPUs (AMD EPYC)."]}}